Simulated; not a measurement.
{"formula": "ZrPt9Sb2", "space_group": "P4/mmm", "property": "electric field gradients and quadrupole couplings", "method": {"name": "r²SCAN", "program": "dft", "known_error": "These runs use's own PAW data, which differ from the ground state's."}, "notes": ["The gradients are for atoms at rest. Vzz is the tensor's principal value of largest size. A coupling is the size of eQVzz/h, for the isotope's tabulated quadrupole moment Q (Stone, IAEA, INDC(NDS)-0833, 2021). A site's number counts its element's sites in the structure's order.", "Spin–orbit coupling is left out, which can move the gradients at and beside Pt and Sb. In our tests it moved some heavy elements' by next to nothing, and Bi's in Bi₂Se₃ by over half."], "caution": "Some of these results are doubtful; see the notes after them.", "values": {"sites": {"Zr": {"Vzz_1e21_V_per_m2": -0.42, "asymmetry": 0.0, "isotope": "91Zr", "quadrupole_coupling_size_MHz": 1.79, "highest_NQR_line_MHz": 0.536}, "Pt1": {"Vzz_1e21_V_per_m2": -11.5, "asymmetry": 0.0, "Vzz_axis": "along c"}, "Pt2": {"Vzz_1e21_V_per_m2": -13.5, "asymmetry": 0.94, "Vzz_axis": "at right angles to c"}, "Pt3": {"Vzz_1e21_V_per_m2": -14.1, "asymmetry": 0.0, "Vzz_axis": "along c"}, "Pt4": {"Vzz_1e21_V_per_m2": -13.5, "asymmetry": 0.03, "Vzz_axis": "at right angles to c"}, "Sb": {"Vzz_1e21_V_per_m2": -1.71, "asymmetry": 0.0, "isotope": "121Sb", "quadrupole_coupling_size_MHz": 22.4, "highest_NQR_line_MHz": 6.72}}}, "structure": {"cell": {"a": 3.957, "c": 12.891}, "sites": [["Zr", "1a", 0, 0, 0], ["Pt", "1c", 0.5, 0.5, 0], ["Pt", "2e", 0, 0.5, 0.5], ["Pt", "2h", 0.5, 0.5, 0.3087], ["Pt", "4i", 0, 0.5, 0.1542], ["Sb", "2g", 0, 0, 0.3451]], "relaxed_in": "r²SCAN", "starting_structure": "a calculated one from the Alexandria database"}, "ground_state": {"method": "r²SCAN", "program": "dft", "energy_above_hull_meV_per_atom": 102, "magnetic_order": "none"}, "notes_on_the_results": {"notes": ["By Löwdin's projections in the DFT code, Pt2's d orbitals hold 9.10 electrons, and dxy + dx²−y² − (dxz + dyz)/2 − dz² is −0.06, with z along the axis of Vzz; Pt3's d orbitals hold 9.10 electrons, and dxy + dx²−y² − (dxz + dyz)/2 − dz² is −0.06, with z along the axis of Vzz; Pt4's d orbitals hold 9.01 electrons, and dxy + dx²−y² − (dxz + dyz)/2 − dz² is +0.04, with z along the axis of Vzz. These counts move charge from anions to cations, so they compare only between sites with like neighbours, and to about 0.03 electron. A positive imbalance makes Vzz more positive, but uneven p orbitals, which aren't counted, often outweigh it.", "The gradient at Pt1, Pt2, Pt3 and Pt4 is what is left of large parts that cancel.", "At Zr and Sb, a coarser mesh of k-points may change the gradient by up to a quarter, or by 0.04 × 10²¹ V/m² where it is small.", "We haven't compared a gradient at Pt1, Pt2, Pt3 and Pt4 with measurement, so the known error doesn't cover it.", "Where the asymmetry is near 1, Vzz's sign and axis say little."]}, "run_times": {"this_property": ["r²SCAN single point with electric field gradients (12 atoms, 972 k-points): 83 s on 4 vCPUs (Intel Xeon).", "r²SCAN single point with electric field gradients on a coarser k-mesh as a check (12 atoms, 486 k-points): 24 s on 4 vCPUs (Intel Xeon).", "r²SCAN single point (12 atoms, 486 k-points): 56 s on 4 vCPUs (Intel Xeon).", "Together these used 11 vCPU-minutes."]}}